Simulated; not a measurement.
{"formula": "GdVO3", "space_group": "Pnma", "property": "dielectric response", "method": {"name": "PBEsol+U (U = 2.4 eV on V) perturbation theory, at 0 K, in its magnetic order", "program": "dft", "known_error": "In our tests of PBEsol on magnetic insulators, nearly all with a U, the electronic permittivity was typically 17% above the measured one (17 crystals, whose mean errors ran from 5 to 40%), and the static one typically 15% off, mostly too high, and at worst by about 43% (19, many measured at room temperature)."}, "notes": ["The indices and the reflectance, at normal incidence, hold well below the gap and above the vibrations, and the polarisability is by Clausius and Mossotti's relation. A single permittivity is a mean over directions, and the single index and the reflectance follow from the mean electronic permittivity. The principal indices are listed lowest first, and the birefringence is their spread.", "Tensors have x along a and y in the plane of a and b, and a Born tensor is that of the atom at its site's listed position, with a row for each direction of the field. An element's sites are numbered in the structure's order.", "The listed frequencies are harmonic, at Γ and transverse, with each degenerate set given once. Stability away from Γ wasn't calculated.", "The remaining notes are on the crystal's structure and ground state.", "In our tests on oxides, the gap in r²SCAN with a U missed measured ones by 0.5 eV on average, and was about as often too wide as too narrow.", "r²SCAN+U can choose the wrong magnetic order, or give one to a crystal that really has none."], "caution": "Some of these results are doubtful; see the notes after them.", "structure": {"cell": {"a": 5.702, "b": 7.59, "c": 5.33}, "sites": [["Gd", "4c", 0.0676, 0.25, 0.4821], ["V", "4a", 0, 0, 0], ["O", "4c", 0.4625, 0.25, 0.6054], ["O", "8d", 0.1918, 0.5531, 0.6988]], "relaxed_in": "r²SCAN+U (U = 1 eV on V)", "starting_structure": "a calculated one from the Materials Project"}, "values": {"static_permittivity": 20.2, "electronic_permittivity": 6.84, "ionic_permittivity": 13.3, "refractive_index": 2.62, "principal_refractive_indices": [2.541, 2.635, 2.669], "birefringence": 0.128, "reflectance_below_the_gap": 0.2, "electronic_polarisability_Å3_per_formula_unit": 8.94, "static_permittivity_tensor": [[16.7, 0, 0], [0, 22.3, 0], [0, 0, 21.5]], "electronic_permittivity_tensor": [[6.94, 0, 0], [0, 6.46, 0], [0, 0, 7.13]], "born_charges_e": [{"site": "Gd", "mean": 4.11, "tensor": [[4.09, 0, 0.03], [0, 3.96, 0], [0.49, 0, 4.3]]}, {"site": "V", "mean": 3.37, "tensor": [[2.94, -0.51, -0.97], [-0.54, 3.69, -0.33], [-0.7, -0.03, 3.48]]}, {"site": "O1", "mean": -2.63, "tensor": [[-1.92, 0, -0.68], [0, -3.46, 0], [-0.67, 0, -2.51]]}, {"site": "O2", "mean": -2.43, "tensor": [[-2.55, 0.03, 0.63], [0.07, -2.1, 0], [0.57, 0.01, -2.64]]}], "infrared_active_frequencies_cm-1": [109, 121, 164, 179, 187, 197, 277, 301, 308, 311, 325, 327, 345, 347, 406, 410, 424, 429, 431, 484, 497, 512, 529, 537, 537], "permittivity_that_each_adds": [0.27, 0.0, 2.68, 2.38, 0.0, 0.94, 0.03, 0.35, 0.02, 0.25, 0.3, 1.2, 0.0, 0.0, 1.35, 0.0, 0.62, 1.52, 0.31, 0.02, 0.0, 0.34, 0.28, 0.0, 0.47], "other_optical_frequencies_cm-1": [89, 102, 107, 118, 132, 145, 157, 179, 225, 240, 261, 267, 290, 290, 319, 336, 344, 371, 389, 405, 432, 461, 467, 507, 508, 516, 517, 520, 530, 609, 643, 644], "highest_polar_longitudinal_frequency_cm-1": 652}, "ground_state": {"method": "r²SCAN+U", "program": "dft", "energy_above_hull_meV_per_atom": 0, "magnetic_order": "ferrimagnetic"}, "notes_on_the_results": {"notes": ["Perturbation theory here doesn't take r²SCAN+U with spin, so the crystal was relaxed again in PBEsol+U, with a U of 2.4 eV on V. These results are for that crystal, and the structure that is given is the one from which it began. The new cell is 1.8% smaller, and its gap on the k-mesh is 0.79 eV.", "Of the 13.3 that the ions add to the mean permittivity, 2.68 comes from the vibration at 164 cm⁻¹ (kinetic energy 38% O, 35% Gd and 27% V), 2.38 from that at 179 cm⁻¹ (35% O, 35% Gd and 30% V) and 1.52 from that at 429 cm⁻¹ (69% O and 30% V). The lowest vibration that adds 0.1 or more is at 109 cm⁻¹ (85% Gd and 12% V), and adds 0.27. The polar vibrations' mean frequency, weighted by what each adds and taken over inverse squares, is 223 cm⁻¹.", "The lowest optical vibration's kinetic energy is 93% Gd, and the highest one's 100% O.", "With so narrow a gap the electronic permittivity can be far off.", "The structure's symmetry forbids piezoelectricity.", "A separate calculation in HSE06, on the structure that is given, gave a mean electronic permittivity of 4.81. HSE06 was usually the nearer to measurement in our tests on magnets, so this record's electronic permittivity and indices may be too high by more than its known error says. But with so narrow a gap HSE06's can be far off too."]}, "run_times": {"this_property": ["PBEsol+U single point, 5 runs (20 atoms, spin-polarised): from 8 s (24 k-points, light settings) to 64 s (180 k-points) on 4 vCPUs (AMD EPYC), summing to 2.0 min.", "PBEsol+U single point (20 atoms, 192 k-points, spin-polarised): 22 s on 16 vCPUs (AMD EPYC).", "PBEsol+U search for the lowest filling of the orbitals, 2 runs (20 atoms, 18 k-points, spin-polarised, light settings): 9 s to 1.9 min each on 4 vCPUs (AMD EPYC).", "PBEsol+U relaxation (20 atoms, 90 k-points, spin-polarised, 6 steps): 1.7 min on 16 vCPUs (Intel Xeon).", "PBEsol+U single point with band energies, 2 runs (20 atoms, 180 k-points, spin-polarised): 22 s (bands at 32 k-points) and 73 s (bands at 117 k-points) on 16 vCPUs (AMD EPYC).", "PBEsol+U DFPT Γ-point phonons, permittivity and Born charges with their ground state (20 atoms, 96 k-points, 384-point k-mesh for the field's response in a reduced basis, spin-polarised): 50 min on 16 vCPUs (AMD EPYC).", "Together these used 15 vCPU-hours."]}}